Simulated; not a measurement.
{"formula": "Tb3CuSnS7", "space_group": "P6_3", "property": "phonon spectrum", "method": {"name": "harmonic phonons by finite displacements in r²SCAN", "program": "Our DFT code for the forces and phonopy 4.13 for the interpolation, with our own scripts for the force constants and sums", "known_error": "In our tests of r²SCAN on insulators without moments, the highest optical frequency at Γ, without any longitudinal shift, was typically 1.3% from the measured one (91 crystals) and the entropy at 298 K 1.2% (62), with nine in ten within about 6 and 4%, but one soft polar mode was 30% too low."}, "notes": ["The force constants are from frozen waves at 4 distinct wavevectors, on a superlattice that is at least 12 Å across.", "The LO–TO splitting is from Born charges and ε∞ found by perturbation theory in our DFT code with r²SCAN.", "The optical frequencies at Γ are without the shift of the longitudinal modes.", "The sums over the modes are given whether or not the crystal survives to each temperature, and leave out anharmonicity and thermal expansion.", "The sums also lack the part of the 4f electrons that are held in the core.", "An instability between the calculated wavevectors could be missed, as could a weak one to a uniform strain.", "The Debye temperature is that of a Debye spectrum with the same mean frequency, and can lie far from the usual one, which rests on the sound waves.", "The dispersion's lines are in the reciprocal axes of the conventional cell, and run from Γ up to the wave that doubles the primitive cell. A point with * is interpolated, which is least sure for the lowest branches, and can make a real mode imaginary. At ζ = 0 the longitudinal modes have their shift for that direction.", "Our tests of these vibrations against measurement had no crystal with a partly filled 4f shell in the core.", "The values leave out spin–orbit coupling.", "The remaining notes are on the crystal's structure and ground state.", "Tb is calculated as trivalent, with its 4f electrons held in the core, so their moment and levels are left out. Its PAW file is pslibrary's, regenerated with an added f projector that was set by agreement with VASP.", "r²SCAN puts Cu's and Ag's filled d levels too high, so such a compound's gap is typically 0.6 to 1.1 eV too narrow, and can close.", "The ground state's values with spin–orbit coupling are our DFT code's without it, plus the changes that VASP finds in r²SCAN, since our DFT code can't add it with our PAW files that hold 4f electrons in the core."], "structure": {"cell": {"a": 9.756, "c": 6.251}, "sites": [["Tb", "6c", 0.1522, 0.3601, 0], ["Cu", "2a", 0, 0, 0.1122], ["Sn", "2b", "1/3", "2/3", 0.4342], ["S", "2b", "1/3", "2/3", 0.815], ["S", "6c", 0.0829, 0.5615, 0.2555], ["S", "6c", 0.1152, 0.2604, 0.5802]], "relaxed_in": "r²SCAN", "starting_structure": "a calculated one from the Materials Project"}, "values": {"has_imaginary_modes": false, "highest_frequency_cm-1": 397, "optical_frequencies_at_gamma_cm-1": [36, 59, 65, 65, 73, 73, 73, 74, 79, 79, 84, 87, 87, 92, 92, 97, 97, 101, 101, 112, 112, 118, 118, 118, 123, 146, 147, 174, 182, 185, 185, 193, 193, 195, 202, 202, 208, 211, 211, 214, 214, 216, 226, 226, 226, 226, 233, 233, 244, 245, 266, 270, 270, 283, 283, 315, 323, 328, 328, 330, 330, 348, 354, 361, 361, 367, 367, 386, 388], "highest_longitudinal_frequency_at_gamma_cm-1": 397, "frequencies_at_zone_boundary_cm-1": {"M": [37, 40, 44, 46, 58, 65, 65, 68, 69, 73, 74, 75, 75, 84, 84, 89, 94, 95, 98, 98, 101, 106, 110, 112, 112, 117, 129, 130, 132, 137, 177, 180, 183, 188, 190, 190, 196, 200, 202, 208, 210, 213, 216, 219, 221, 224, 226, 227, 231, 235, 242, 242, 262, 264, 276, 277, 282, 294, 317, 324, 327, 328, 330, 332, 351, 352, 360, 366, 367, 371, 386, 387], "L": [39, 39, 47, 47, 58, 58, 61, 61, 68, 68, 70, 70, 75, 75, 85, 85, 90, 90, 104, 104, 108, 108, 112, 112, 113, 113, 120, 120, 145, 145, 177, 177, 183, 183, 184, 184, 203, 203, 204, 204, 209, 209, 219, 219, 227, 227, 228, 228, 235, 235, 244, 244, 264, 264, 274, 274, 289, 289, 321, 321, 328, 328, 330, 330, 358, 358, 363, 363, 364, 364, 385, 385], "A": [42, 42, 50, 50, 56, 56, 56, 56, 58, 58, 64, 64, 81, 81, 83, 83, 90, 90, 105, 105, 111, 111, 111, 111, 113, 113, 117, 117, 149, 149, 176, 176, 181, 181, 184, 184, 204, 204, 204, 204, 212, 212, 215, 215, 228, 228, 231, 231, 238, 238, 244, 244, 264, 264, 272, 272, 288, 288, 320, 320, 329, 329, 329, 329, 358, 358, 363, 363, 364, 364, 386, 386]}, "dispersion_cm-1": {"(ζ, 0, 0)": {"ζ = 0": [0, 0, 0, 36, 59, 65, 65, 73, 73, 73, 74, 79, 79, 84, 87, 88, 92, 92, 97, 97, 101, 102, 112, 112, 118, 119, 123, 124, 146, 147, 174, 182, 185, 185, 193, 193, 195, 202, 208, 208, 211, 211, 214, 216, 221, 226, 227, 227, 233, 233, 244, 245, 266, 266, 270, 270, 283, 298, 315, 323, 328, 328, 330, 331, 348, 354, 361, 367, 367, 370, 386, 388], "ζ = 1/4*": [23, 25, 38, 44, 58, 63, 65, 68, 70, 73, 74, 76, 77, 86, 87, 88, 93, 94, 97, 97, 102, 104, 111, 111, 117, 119, 123, 125, 140, 144, 175, 181, 184, 186, 191, 193, 197, 201, 203, 209, 212, 213, 214, 216, 221, 225, 227, 227, 232, 234, 243, 244, 263, 265, 273, 274, 283, 296, 316, 323, 328, 329, 329, 332, 349, 353, 361, 367, 367, 370, 386, 388], "ζ = 1/2": [37, 40, 44, 46, 58, 65, 65, 68, 69, 73, 74, 75, 75, 84, 84, 89, 94, 95, 98, 98, 101, 106, 110, 112, 112, 117, 129, 130, 132, 137, 177, 180, 183, 188, 190, 190, 196, 200, 202, 208, 210, 213, 216, 219, 221, 224, 226, 227, 231, 235, 242, 242, 262, 264, 276, 277, 282, 294, 317, 324, 327, 328, 330, 332, 351, 352, 360, 366, 367, 371, 386, 387]}, "(ζ, ζ, 0)": {"ζ = 0": [0, 0, 0, 36, 59, 65, 65, 73, 73, 73, 74, 79, 79, 84, 87, 88, 92, 92, 97, 97, 101, 102, 112, 112, 118, 119, 123, 124, 146, 147, 174, 182, 185, 185, 193, 193, 195, 202, 208, 208, 211, 211, 214, 216, 221, 226, 227, 227, 233, 233, 244, 245, 266, 266, 270, 270, 283, 298, 315, 323, 328, 328, 330, 331, 348, 354, 361, 367, 367, 370, 386, 388], "ζ = 1/3*": [42, 47, 47, 51, 58, 58, 58, 69, 70, 70, 73, 77, 77, 77, 91, 91, 92, 95, 98, 98, 105, 105, 112, 112, 113, 119, 127, 127, 133, 133, 179, 179, 184, 189, 189, 189, 198, 198, 202, 210, 210, 215, 216, 216, 221, 226, 226, 226, 233, 233, 241, 242, 257, 270, 276, 276, 288, 288, 318, 324, 327, 327, 331, 331, 352, 352, 360, 367, 369, 369, 387, 387], "ζ = 1/2": [37, 40, 44, 46, 58, 65, 65, 68, 69, 73, 74, 75, 75, 84, 84, 89, 94, 95, 98, 98, 101, 106, 110, 112, 112, 117, 129, 130, 132, 137, 177, 180, 183, 188, 190, 190, 196, 200, 202, 208, 210, 213, 216, 219, 221, 224, 226, 227, 231, 235, 242, 242, 262, 264, 276, 277, 282, 294, 317, 324, 327, 328, 330, 332, 351, 352, 360, 366, 367, 371, 386, 387]}, "(0, 0, ζ)": {"ζ = 0": [0, 0, 0, 36, 59, 65, 65, 73, 73, 74, 75, 79, 79, 84, 87, 87, 92, 92, 97, 97, 101, 101, 112, 112, 118, 118, 120, 123, 147, 148, 174, 182, 185, 185, 193, 193, 202, 202, 207, 211, 211, 214, 214, 216, 226, 226, 227, 227, 233, 233, 240, 245, 260, 266, 270, 270, 283, 283, 315, 327, 328, 328, 330, 330, 350, 354, 361, 361, 367, 367, 386, 397], "ζ = 1/4*": [30, 31, 43, 50, 56, 57, 61, 61, 63, 69, 70, 71, 75, 79, 83, 84, 88, 91, 105, 106, 108, 108, 111, 112, 116, 116, 117, 123, 144, 148, 174, 181, 182, 185, 185, 190, 205, 206, 207, 208, 209, 210, 218, 218, 220, 226, 229, 230, 230, 241, 243, 246, 262, 265, 266, 278, 281, 287, 317, 324, 328, 329, 329, 329, 354, 356, 361, 362, 365, 366, 385, 392], "ζ = 1/2": [42, 42, 50, 50, 56, 56, 56, 56, 58, 58, 64, 64, 81, 81, 83, 83, 90, 90, 105, 105, 111, 111, 111, 111, 113, 113, 117, 117, 149, 149, 176, 176, 181, 181, 184, 184, 204, 204, 204, 204, 212, 212, 215, 215, 228, 228, 231, 231, 238, 238, 244, 244, 264, 264, 272, 272, 288, 288, 320, 320, 329, 329, 329, 329, 358, 358, 363, 363, 364, 364, 386, 386]}}, "density_of_states": {"bin_width_cm-1": 20, "percent_of_modes": [0, 2, 6, 11, 8, 10, 3, 2, 2, 7, 10, 9, 3, 5, 3, 1, 7, 3, 6, 3]}, "mean_frequency_cm-1": 191, "mean_frequency_by_element_cm-1": {"Tb": 97, "Cu": 139, "Sn": 150, "S": 245}, "debye_temperature_of_the_mean_frequency_K": 367, "widest_gap_cm-1": 24, "branch_groups": [{"branches": 30, "range_cm-1": [0, 150], "kinetic_energy_percent": {"Tb": 54, "S": 15, "Sn": 15, "Cu": 15}}, {"branches": 22, "range_cm-1": [174, 246], "kinetic_energy_percent": {"S": 91}}, {"branches": 6, "range_cm-1": [257, 298], "kinetic_energy_percent": {"S": 93}}, {"branches": 6, "range_cm-1": [315, 332], "kinetic_energy_percent": {"S": 82, "Cu": 16}}, {"branches": 6, "range_cm-1": [348, 371], "kinetic_energy_percent": {"S": 88, "Sn": 11}}, {"branches": 2, "range_cm-1": [385, 397], "kinetic_energy_percent": {"S": 79, "Sn": 20}}], "zero_point_energy_meV_per_atom": 35.6, "vibrational_free_energy_meV_per_atom": {"50 K": 35, "100 K": 31, "200 K": 12, "298 K": -17, "600 K": -147, "1000 K": -380}, "vibrational_entropy_J_per_K_mol_atoms": {"50 K": 4.2, "100 K": 11.5, "200 K": 23.8, "298 K": 32.6, "600 K": 49.2, "1000 K": 61.8}, "isochoric_heat_capacity_J_per_K_mol_atoms": {"50 K": 7.2, "100 K": 14.3, "200 K": 20.8, "298 K": 22.9, "600 K": 24.4, "1000 K": 24.7}, "isochoric_specific_heat_at_298_K_J_per_g_K": 0.311, "mean_on_site_force_constant_N_per_m": {"Tb": 113, "Cu": 107, "Sn": 243, "S": 126}, "rms_displacement_along_one_axis_at_298_K_Å": {"Tb": 0.098, "Cu": 0.125, "Sn": 0.092, "S": 0.096}, "rms_displacement_along_one_axis_at_0_K_Å": {"Tb": 0.037, "Cu": 0.052, "Sn": 0.038, "S": 0.051}, "rms_displacement_by_axis_at_298_K_Å": {"Tb": {"c": 0.105, "perpendicular to c": 0.095}, "Cu": {"c": 0.17, "perpendicular to c": 0.096}, "Sn": {"c": 0.079, "perpendicular to c": 0.099}, "S": {"c": 0.102, "perpendicular to c": 0.093}}}, "ground_state": {"method": "r²SCAN", "program": "our DFT code", "energy_above_hull_meV_per_atom": 1, "magnetic_order_without_4f_moments": "none"}, "notes_on_the_results": {"notes": ["The zone's boundary is listed only where a wave doubles the cell. The softest mode there has 68% of its kinetic energy on Tb, 17% on S and 15% on Sn, and moves the atoms mostly perpendicular to c. Tb moves furthest."]}, "run_times": {"this_property": ["Our DFT code, r²SCAN single point (24 atoms, 72 k-points): 73 s on 4 vCPUs (AMD EPYC).", "Our DFT code, r²SCAN single point, 108 runs: from 32 s (24 atoms, 72 k-points) to 2.6 min (48 atoms, 36 k-points) on 16 vCPUs (AMD EPYC), summing to 2.6 h.", "Our DFT code, r²SCAN DFPT permittivity and Born charges with their ground state (24 atoms, 45 k-points, 288-point k-mesh for the field's response in a reduced basis): 8.8 min on 16 vCPUs (AMD EPYC).", "phonopy, phonon spectrum and thermal properties from given force constants (24 atoms): 5 s on 4 vCPUs (AMD EPYC).", "phonopy, phonon density of states from given force constants (24 atoms): 3 s on 4 vCPUs (AMD EPYC).", "phonopy, phonon dispersion from given force constants (24 atoms): 1 s on 4 vCPUs (AMD EPYC).", "Together these used 44 vCPU-hours."]}}